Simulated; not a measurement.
{"formula": "LiBa2Cu3O6", "space_group": "Fmmm", "property": "surface energy and band edges", "of": {"face": "(0 0 1)", "terminations": ["half a plane of O, with 2 Ba at 0.80 Å beneath it as cut", "half a plane of O, with Li at 0.37 Å beneath it as cut"]}, "method": {"name": "r²SCAN on a slab", "program": "dft"}, "notes": ["The cut leaves half of one plane on each side, and a face that ends in a whole plane can have very different values.", "The cut breaks 14.8 Ba–O (2.71 to 3.01 Å), 6.3 Li–O (2.37 Å) and 4.2 Cu–O (1.92 Å) bonds per nm², for the two new faces together.", "The slab's two sides differ, so its energy and stress are their means, and any pair of numbers is in the order of the terminations.", "The slab is bare and stoichiometric. A learned potential (PET-OMat) chose its cut.", "The remaining notes are on the crystal's structure and ground state.", "r²SCAN can choose the wrong magnetic order, or give one to a crystal that really has none."], "caution": "Some of these results are doubtful; see the notes after them.", "structure": {"cell": {"a": 8.256, "b": 11.451, "c": 13.998}, "sites": [["Li", "8i", 0, 0, 0.1662], ["Ba", "8f", 0.25, 0.25, 0.25], ["Ba", "8h", 0, 0.2696, 0], ["Cu", "8g", 0.1802, 0, 0], ["Cu", "16n", 0.1565, 0, 0.347], ["O", "16m", 0, 0.114, 0.3074], ["O", "32p", 0.1902, 0.1091, 0.0954]], "relaxed_in": "r²SCAN", "starting_structure": "a measured one from the Crystallography Open Database", "slab": {"atoms": 144, "thickness_A": 21.0, "surface_cell": {"a": 8.26, "b": 11.45, "gamma": 90.0}}}, "values": {"mean_surface_energy_J_per_m2": null, "ionisation_energy_eV": null, "electron_affinity_eV": null}, "ground_state": {"method": "r²SCAN", "program": "dft", "energy_above_hull_meV_per_atom": 0, "magnetic_order": "antiferromagnetic"}, "notes_on_the_results": {"notes": ["Those differ slightly, which adds to the error of any difference between the runs, and can by itself fail a check.", "As cut, the slab has an electric field inside, from a polar cut or from charge that passes between its sides, and it wasn't relaxed. Another termination of this face needn't have one. Such a field tilts a slab's levels, and makes its energy depend on its thickness. So its figures are unreliable, and none is given as a value.", "The remaining notes are on the crystal's structure and ground state.", "Without a U, the gap in r²SCAN of a compound with moments on an open d shell can be several times too narrow."], "on_the_method": {"known_error": "None applies, since it gives no value."}}, "run_times": {"this_property": ["The learned potential PET-OMat, first guess at the structure, which DFT may not use (48 atoms): 9 s on 4 vCPUs (Intel Xeon).", "The learned potential PET-OMat, screening and relaxations of candidate slabs, 6 runs: from 9 s (at most 96 atoms) to 17 min (at most 200 atoms, 7 faces) on 16 vCPUs, summing to 34 min.", "r²SCAN relaxation in a fixed cell, 12 runs (spin-polarised, cell with vacuum): from 2.1 min (96 atoms, 6 k-points, 6 steps) to 22 min (144 atoms, 15 k-points, 12 steps) on 16 vCPUs, summing to 99 min.", "r²SCAN single point, 20 runs (spin-polarised): from 50 s (48 atoms, 60 k-points) to 30 min (96 atoms, 35 k-points, cell with vacuum) on 16 vCPUs (AMD EPYC), summing to 2.6 h.", "r²SCAN single point with band energies, 5 runs (spin-polarised): from 18 s (48 atoms, 16 k-points, bands at 1 k-point) to 21 min (144 atoms, 28 k-points, bands at 17 k-points, cell with vacuum) on 16 vCPUs (AMD EPYC), summing to 45 min.", "HSE06 single point with band energies (48 atoms, 16 k-points, bands at 3 k-points, spin-polarised): 1.9 min on 32 vCPUs (AMD EPYC).", "HSE06 single point, 4 runs (96 atoms, spin-polarised, cell with vacuum): from 13 min (4 k-points) to 26 min (6 k-points) on 16 vCPUs (AMD EPYC), summing to 74 min.", "r²SCAN relaxation in a fixed cell (144 atoms, 20 k-points, spin-polarised, cell with vacuum, 7 steps): 2.8 h on 32 vCPUs (Intel Xeon).", "r²SCAN single point (144 atoms, 35 k-points, spin-polarised, cell with vacuum): 4.5 h on 32 vCPUs (Intel Xeon).", "r²SCAN single point (96 atoms, 6 k-points, spin-polarised, cell with vacuum): 14 min on 16 vCPUs (AMD EPYC).", "r²SCAN single point with band energies (144 atoms, 35 k-points, bands at 14 k-points, spin-polarised, cell with vacuum): 5.1 h on 32 vCPUs (Intel Xeon).", "Together these used 511 vCPU-hours.", "These runs were for 6 cuts of its faces together."]}}